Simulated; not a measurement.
{"formula": "ZrNb4Mn5", "space_group": "P4/mmm", "property": "optical response and colour of a metal", "method": {"name": "r²SCAN", "program": "dft", "known_error": "In our tests on 21 metals, its reflectance near 633 nm missed the measured one by 4 percentage points in the median, but by 19 to 28 in copper, TiN and AuAl₂, and in an earlier test by 38 in VN."}, "notes": ["The spectrum is that of independent particles, without local fields or spin–orbit coupling. The free electrons' damping isn't calculated, but taken as 0.1 eV. The transitions between bands are smeared by 0.1 eV, and their lifetimes, which would smooth peaks and dips, are left out.", "A reflectance is a flat surface's at normal incidence, and the colour is that of its mirror reflection in daylight. They and ε are means over polarisations. The film is free-standing and has that mean ε, and the sunlight is AM1.5G. The sphere is far smaller than the wavelength, and a value for a range is a mean over photon energy.", "These are the figures of the magnetic order that is given, and can change much with that order. The plasma energy and colour can be far off if the moments are false.", "The lowest plasmon is taken as the first energy at which ε₁ rises through zero with an ε₂ under 2, or under 5 if that zero is sharp. The strongest peak of energy loss can lie far higher. Over 8 eV ε₁ often grazes zero, so the plasmon can be many eV wide, and another zero could have counted. Its energy hasn't been tested against measurement.", "The remaining notes are on the crystal's structure and ground state.", "r²SCAN can give a metal moments that are too large, or that the real one lacks, and can choose the wrong order.", "r²SCAN's large moments on Mn made several metals' volumes over 5% too large in our tests."], "caution": "The crystal's structure or ground state is in some doubt; see the notes after the results.", "structure": {"cell": {"a": 3.065, "c": 16.426}, "sites": [["Zr", "1a", 0, 0, 0], ["Nb", "2g", 0, 0, 0.2223], ["Nb", "2g", 0, 0, 0.4076], ["Mn", "1d", 0.5, 0.5, 0.5], ["Mn", "2h", 0.5, 0.5, 0.1215], ["Mn", "2h", 0.5, 0.5, 0.3137]], "relaxed_in": "r²SCAN", "starting_structure": "a calculated one from the Alexandria database"}, "values": {"unscreened_plasma_energy_of_free_electrons_eV": 3.98, "least_unscreened_plasma_energy_over_polarisations_eV": 1.95, "polarisation_of_plasmon_and_onset": "across c", "lowest_plasmon_eV": 19.77, "interband_onset_eV": null, "reflectance_percent": {"450 nm": 58, "550 nm": 57, "633 nm": 59, "650 nm": 59}, "permittivity_at_633_nm": {"ε1": 3.1, "ε2": 31}, "interband_ε2": {"0.5 eV": 54, "0.75 eV": 42, "1 eV": 36, "1.25 eV": 36, "1.5 eV": 36, "2 eV": 30, "3 eV": 22, "5 eV": 14}, "colour_CIELAB": {"L*": 80, "a*": 1, "b*": -1, "C*": 1}, "sunlight_absorbed_by_an_opaque_piece_percent": 40, "daylight_through_a_10_nm_film_percent": 15, "width_of_hyperbolic_range_eV": 0.0, "absorption_of_a_small_sphere_in_water_um2_per_um3": {"400 to 700 nm": 9.6, "700 to 1350 nm": 3.5}, "mean_interband_ε2_from_800_to_2500_nm": 39}, "ground_state": {"method": "r²SCAN", "program": "dft", "energy_above_hull_meV_per_atom": 108, "magnetic_order": "ferrimagnetic", "kind_of_order_is_decided_in_this_method": false}, "notes_on_the_results": {"notes": ["The free electrons' plasma energy is 3.98 eV (4.7 across c and 2.0 along c). The plasmon is given for light polarised across c, where the crystal conducts best. That polarisation's ε₁ first rises through zero at 0.86 eV, but with an ε₂ of 34 that is too damped to count as a plasmon. The lowest zero that is sharp, or has little loss, is the plasmon at 19.77 eV.", "For light polarised across c, the ε₂ of the transitions between bands is already over 1 at 0.3 eV, the lowest energy that is looked at, so no onset is given. A clear window, in which it stays under 1 just above the plasmon, is looked for only where the plasmon lies under 5 eV.", "The absorption of a small sphere of it in water has no strong, clear peak between 0.5 and 5 eV, but rises to 35 μm² per μm³ by 5 eV. The sphere's plasmon needs ε₁ near −3.5 and a small ε₂.", "From 0.3 eV, the lowest energy that is looked at, to 0.85 eV, ε₁ is negative for one polarisation and positive for another, and that is the widest of several such stretches. But to count as hyperbolic it has to be larger in size than ε₂ in both, and no such range is 0.05 eV wide. Within that stretch it comes nearest at 0.30 eV, where ε is −187 + 151i across c and 38 + 126i along c.", "The remaining notes are on the crystal's structure and ground state.", "The magnetic order is undecided, since the lowest states are too close to rank with confidence."]}, "run_times": {"this_property": ["r²SCAN single point with independent-particle optics (10 atoms, 576 k-points, 288-point k-mesh for the optics, 171 bands, k·p interpolation between the k-points, spin-polarised): 4.0 min on 4 vCPUs (Intel Xeon)."]}}